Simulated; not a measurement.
{"formula": "Ba4ScRu3O12", "space_group": "R-3m", "property": "magnetocrystalline anisotropy and orbital moments", "method": {"name": "r²SCAN with spin–orbit coupling, in the projected form, by second variation, and then self-consistently, without the spins' canting", "program": "dft", "known_error": "Our tests hardly cover such a crystal, and so don't give its error. r²SCAN has no unique form for spins that can tilt. On 60 random magnets with small cells, in the DFT code but with older PAW data and coarser k-meshes, the spin–orbit part in its multicollinear form, which we trust less, differed from the projected form's by a median of 21%, and had the other sign for 6."}, "notes": ["These values belong to the calculated collinear order, which may well not be the real one, and another order would have others.", "With 4d and 5d ions we have set three insulators against measurements, whose sizes are uncertain by a factor of two or three. For SrRu₂O₆ and NaOsO₃ r²SCAN gave the measured easy axis, but a smaller size, by up to about five times, or fifteen with canting left out. For (NH₄)₂ReF₆, with rubidium standing in for its ammonium, it gave about twice the size that a powder's susceptibility suggests, and the other sign.", "The anisotropy is for 0 K, and includes the dipolar energy. We haven't tested the orbital moments against measurements.", "The remaining notes are on the crystal's structure and ground state.", "r²SCAN can choose the wrong magnetic order, or give one to a crystal that really has none."], "caution": "Some of these results are doubtful; see the notes after them.", "structure": {"cell": {"a": 5.81, "c": 28.569}, "sites": [["Ba", "6c", 0, 0, 0.1279], ["Ba", "6c", 0, 0, 0.2877], ["Sc", "3a", 0, 0, 0], ["Ru", "3b", 0, 0, 0.5], ["Ru", "6c", 0, 0, 0.4116], ["O", "18h", 0.1561, 0.8439, 0.4562], ["O", "18h", 0.162, 0.838, 0.6251]], "relaxed_in": "r²SCAN", "starting_structure": "a guess, made by putting other elements into another crystal's structure, and relaxing or resizing it with learned potentials"}, "values": {"anisotropy_constant_MJ_per_m3": 0.5, "anisotropy_energy_meV_per_magnetic_atom": 0.29, "easy_axis": "a", "hard_axis": "[0.50 1 0.31]", "direction_is_clear_of_the_known_error": null, "orbital_moments_μB": {"spins along a": {"Ru1": 0.024, "Ru2": 0.009, "O1": 0.004, "O2": 0.004}, "spins along [0.50 1 −0.10]": {"Ru1": 0.012, "Ru2": -0.006, "O1": 0.005, "O2": 0.004}}}, "ground_state": {"method": "r²SCAN", "program": "dft", "energy_above_hull_meV_per_atom": 0, "magnetic_order": "antiferromagnetic", "kind_of_order_is_decided_in_this_method": false}, "notes_on_the_results": {"notes": ["In the calculated order, spins are opposed in half of the Ru1–Ru2 pairs at 2.52 Å. An element's sites are numbered as they come in the structure. The real crystal's pattern can be another.", "These values may be far off, even in sign, since it is an insulator whose Ru has 2 of one spin's d orbitals, and 1 of the other's, over 80% full.", "Spin–orbit coupling is added to the collinear state by second variation, and then self-consistently. In r²SCAN the spin moments within atomic spheres are Ru1 ±0.65; Ru2 ±1.29 and ±1.24; O1 ±0.09 and 0.00; O2 ±0.13 μB. Without spin–orbit coupling, and on a rough k-mesh, the gap is about 0.4 eV. With the coupling, the narrowest in the self-consistent runs is 0.33 eV.", "The easiest direction comes out as a. Spins along [0.50 1 −0.10] cost 0.292 meV per magnetic atom more, and along [0.50 1 0.31], the hardest, 0.992. The barrier between the first two is K = 0.50 MJ/m³. In our tests on insulators semilocal functionals have missed by as much as this K, so which direction is easiest is in some doubt. The order has less symmetry than the crystal, and this is for the domain whose spins are reversed by the shortest step along [110] and kept by that along a.", "In meV per magnetic atom, the energy along [0.50 1 −0.10] less that along a is made of +0.287 from spin–orbit coupling in second variation, −0.002 from making it self-consistent and +0.007 from the dipolar fields between the atoms (without a sample's shape). Half the change in each element's spin–orbit energy is Ba −0.031, Sc +0.000, Ru +0.288, O +0.012. That splits what two elements cause together equally between them, and would add up to the first part if second order were exact.", "Orbital moments are means over a site's atoms, projected on orthogonalised (Löwdin) atomic orbitals, in second variation, and positive where parallel to the atom's spin.", "The dipolar part is summed over the spin density of the run without spin–orbit coupling. It leaves out each atom's field on itself, taking an atom to be all the points that lie nearest to it.", "In its projected form, r²SCAN sees the spin density only along the direction that is being tested, so a tilt of the spins away from that direction has no exchange field. Symmetry lets the spins cant when they lie along some of these directions. The projected form leaves out the energy of that canting, which can exceed the whole anisotropy, and reverse its sign. Second variation in the multicollinear form, which includes canting but can also give an ion a false anisotropy, above all one of spin ½, would make the whole energy along [0.50 1 −0.10] less that along a +0.271 meV per magnetic atom, in place of +0.292.", "The finest k-mesh has 360 points, with a smearing of 0.05 eV. The directions are compared by their free energies at that smearing. The PAW data and the cutoff, of 594 eV, are the defaults of the DFT code.", "The remaining notes are on the crystal's structure and ground state.", "The magnetic order is undecided, since the states that were compared may fill their orbitals differently.", "In its magnetic order, a distortion shifts atoms by up to 0.04 Å, which is averaged out in the structure that is given.", "Without a U, the gap in r²SCAN of a compound with moments on an open d shell can be several times too narrow.", "The ground state leaves out spin–orbit coupling, which is strong on Ru, and can change or remove the moments, and with them the order and any gap."]}, "run_times": {"this_property": ["r²SCAN single point (40 atoms, 45 k-points, spin-polarised): 58 s on 60 vCPUs (Intel Xeon).", "NumPy and SciPy, dipolar sum over the spin density: 18 s on 60 vCPUs (Intel Xeon).", "r²SCAN single point with force-theorem magnetic anisotropy, continued from the converged state (40 atoms, 45 k-points, 360-point k-mesh for the non-self-consistent bands, spin-polarised): 8.0 min on 60 vCPUs (Intel Xeon).", "r²SCAN+SOC single point, 4 runs (40 atoms, 360 k-points, non-collinear): 3.6 to 6.3 min each on 60 vCPUs (Intel Xeon), summing to 18 min.", "r²SCAN single point with force-theorem magnetic anisotropy (40 atoms, 45 k-points, 360-point k-mesh for the non-self-consistent bands, spin-polarised): 4.9 min on 60 vCPUs (Intel Xeon).", "Together these used 32 vCPU-hours."]}}